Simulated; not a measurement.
{"material": "amorphous Si₆₀B₄₀ oxynitride with 46% N", "nominal_atomic_percent": {"B": 16.24, "N": 27.33, "O": 32.08, "Si": 24.36}, "how_its_cells_were_made": "The learned potential PET-MAD-S 1.6 cooled 6 melts of about 99 atoms (starting temperature 3800 to 4200 K) at 110 K/ps, with its pressure corrected to DFT's, to 45% of their starting temperature, and then to 300 K in a few ps. VASP, in r²SCAN+rVV10 without spin, then relaxed each glass's atoms and volume at 0 K. Springs kept the hot anions from pairing. So fast a quench leaves more disorder than a real glass has, and the composition may really crystallise or unmix.", "caution": "Some of these results are doubtful; see the notes after them.", "cell": "Number 4 of 6. One cell's values scatter about the glass's.", "atoms_in_the_cell": {"B": 16, "N": 26, "O": 31, "Si": 23}, "structure": {"method": "A learned potential's quench, last relaxed in r²SCAN+rVV10 by our DFT code.", "cubic_cell_side_angstrom": 10.494, "positions_angstrom": {"B": [[4.35, 2.44, 5.14], [5.91, 2.84, 3.08], [6.84, 9.71, 1.35], [0.32, 0.58, 9.71], [2.57, 4.47, 1.18], [10.36, 9.84, 7.49], [1.77, 5.75, 3.09], [3.56, 1.78, 9.23], [1.43, 1.95, 8.16], [7.47, 9.65, 4.04], [4.51, 5.63, 10.21], [1.63, 2.57, 0.03], [5.91, 1.87, 9.17], [8.43, 0.78, 1.15], [9.37, 5.39, 9.47], [8.32, 2.92, 2.29]], "N": [[9.62, 6.62, 5.73], [10.14, 6.19, 8.56], [0.33, 5.46, 3.09], [9.92, 10.29, 8.82], [5.03, 3.29, 4.18], [6.56, 10.26, 7.04], [2.01, 0.02, 4.83], [2.91, 2.72, 5.01], [8.81, 1.65, 1.98], [4.82, 1.18, 8.77], [0.83, 1.75, 6.9], [3.31, 3.68, 2.19], [4.22, 7.07, 10.37], [7.6, 8.39, 4.79], [1.21, 3.66, 0.86], [7.87, 10.23, 0.43], [2.7, 5.5, 4.21], [0.8, 1.9, 9.47], [6.86, 2.68, 9.47], [3.08, 2.09, 0.05], [9.35, 9.63, 6.46], [2.24, 5.89, 1.78], [3.22, 4.95, 10.32], [6.86, 9.66, 2.78], [5.59, 9.1, 1.0], [1.51, 7.72, 10.38]], "O": [[6.27, 4.72, 7.58], [8.99, 4.02, 1.81], [8.24, 4.77, 9.36], [5.76, 5.14, 10.09], [7.81, 8.54, 8.7], [5.39, 2.09, 2.0], [2.79, 2.07, 8.12], [1.92, 9.15, 2.26], [6.15, 7.36, 7.15], [6.48, 5.8, 5.18], [2.58, 7.89, 5.64], [0.72, 10.42, 0.37], [8.56, 1.81, 6.58], [5.22, 9.04, 8.83], [4.13, 5.83, 6.47], [1.52, 5.73, 6.71], [10.09, 8.11, 3.93], [3.03, 0.99, 2.5], [7.21, 3.18, 3.07], [4.99, 1.6, 5.98], [0.13, 2.36, 4.72], [3.73, 9.95, 6.86], [9.99, 5.7, 0.3], [4.15, 9.32, 3.51], [7.82, 0.33, 4.65], [5.72, 7.23, 3.15], [8.26, 6.23, 3.33], [3.23, 9.61, 10.44], [9.87, 4.13, 6.74], [1.17, 9.43, 7.28], [9.45, 8.17, 0.02]], "Si": [[2.73, 6.25, 5.76], [4.96, 0.49, 7.14], [6.47, 8.75, 7.86], [5.74, 5.9, 6.61], [9.76, 6.47, 3.93], [1.81, 9.26, 0.64], [6.99, 6.89, 4.11], [10.4, 5.68, 6.9], [0.03, 7.12, 9.97], [6.72, 4.29, 9.1], [3.78, 2.16, 1.65], [10.45, 4.59, 1.58], [9.96, 2.58, 6.24], [8.74, 9.38, 9.7], [3.44, 3.95, 3.84], [1.58, 1.7, 5.29], [4.58, 8.7, 10.24], [9.24, 8.3, 5.37], [2.68, 6.52, 0.32], [5.41, 8.75, 2.67], [2.36, 9.42, 6.15], [8.03, 0.3, 6.25], [2.74, 10.12, 3.29]]}}, "density": {"method": "The volume that VASP's r²SCAN+rVV10 gave after the learned potential's quench.", "known_error": "It was 4% from the measured density (root mean square) in 45 oxide glasses and dense films.", "g_per_cm3": 2.41}, "thermal_conductivity": {"method": "Calculated by the harmonic theory of Allen and Feldman, in r²SCAN+rVV10 without spin, by our plane-wave PAW DFT code. That relaxed the cell's atoms again at its volume, to 0.003 eV/Å, and found its force constants by perturbation theory, at 500 eV and Γ. They were interpolated to 4×4×4 wavevectors, with the long-ranged forces of the Born charges. A mode's diffusivity sums its couplings to the others by the heat flux, and we gave that sum's delta function a Gaussian's standard deviation of 2 meV, which is four spacings of the lower half of the modes. The modes have Bose–Einstein statistics, and the structure is frozen at every temperature. Anharmonicity, the long free paths of sound waves, any electrons' heat and a film's interfaces are left out.", "known_error": "It usually reads low, and it failed its check on films. For about 55 bulk oxide glasses at room temperature, it gave a median 0.8 of the measured value, and 0.65 to 1.1 for eight in ten. About a quarter of those were measured as diffusivities, which we multiplied by our own heat capacities. For 19 oxide and nitride films the median was 0.8 too, but that range was 0.5 to 1.6, and it predicted the changes between one laboratory's films no better than assuming none. In–Zn and In–Ga–Zn oxides read 0.45 to 0.75, and no oxide of Hf or Zr could be checked. Other temperatures are nearly unchecked, and the cold values can be much lower still, as Si₃N₄'s was at 100 K.", "at_300_k_w_per_m_k": 0.971, "along_x_y_and_z_at_300_k_w_per_m_k": [1.04, 0.87, 1.0], "by_temperature_w_per_m_k": {"100 K": 0.409, "150 K": 0.609, "200 K": 0.762, "250 K": 0.88, "300 K": 0.971, "400 K": 1.1, "500 K": 1.18, "600 K": 1.24}}, "dielectric_response": {"method": "Perturbation theory in r²SCAN+rVV10 by our DFT code, on a shifted 2×2×2 mesh, with the ions' part from the harmonic modes at Γ. One soft mode can dominate that part in a cell.", "known_error": "These weren't themselves checked against measurements. In 356 oxide cells both constants were a median 2% above those of a method in VASP, whose static constant erred by about 25% against measured oxides. That one was 1.6 to 1.8 times too high for five of nine films with much La or Zr, and only 0.4 to 0.6 of the four highest measured constants, those of Nb₂O₅, SrTa₂O₆, LaLuO₃ and a bismuth borate.", "electronic_dielectric_constant": 2.86, "static_dielectric_constant": 5.03, "mean_born_charges_e": {"B": 2.01, "N": -2.01, "O": -1.78, "Si": 3.27}}, "notes_on_the_results": {"caution": ["In this cell, as last relaxed in r²SCAN+rVV10 by our DFT code, boron has only two neighbours within 2 Å at 2 of 16 sites. The learned potential's fast quench often leaves such atoms, which a real glass needn't have. In r²SCAN+rVV10, cells with them typically have a harmonic mode at 1,800 to 2,100 cm⁻¹, which cells without them lack."]}, "run_times": ["r²SCAN+rVV10 relaxation, perturbation theory with a field and Allen–Feldman sums in our DFT code (96 atoms): 326 s on 16 vCPUs (AMD EPYC)."]}